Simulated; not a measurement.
{"formula": "Ba2NiTeO6", "space_group": "R-3m", "property": "dielectric response", "method": {"name": "r²SCAN+U (U = 2.4 eV on Ni) finite displacements for the vibrations and the Born charges, by forces and Berry phases, and HSE06 perturbation theory for the electronic permittivity, at 0 K, in its magnetic order and averaged over that order's domains", "program": "dft", "known_error": "In our tests of this method on magnetic insulators in which HSE06 gave a value, most of them with a U, the electronic permittivity was typically 5% from the measured one (12 crystals, whose mean errors reached 10%), and the static one typically 7% (15, many measured at room temperature, whose mean errors reached 21%)."}, "notes": ["The indices and the reflectance, at normal incidence, hold well below the gap and above the vibrations, and the polarisability is by Clausius and Mossotti's relation. A single permittivity is a mean over directions, and the single index and the reflectance follow from the mean electronic permittivity. The principal indices are listed lowest first, and the birefringence is their spread.", "Tensors have x along a and y in the plane of a and b, and a Born tensor is that of the atom at its site's listed position, with a row for each direction of the field. An element's sites are numbered in the structure's order.", "The listed frequencies are harmonic, at Γ and transverse, with each degenerate set given once, and a negative one is imaginary. Stability away from Γ wasn't calculated.", "The values leave out spin–orbit coupling.", "The remaining notes are on the crystal's structure and ground state.", "In our tests on oxides of divalent Mn or Ni, the gap in r²SCAN with a U was mostly too narrow, by up to 1.8 eV.", "r²SCAN+U can choose the wrong magnetic order, or give one to a crystal that really has none."], "caution": "Some of these results are doubtful; see the notes after them.", "values": {"static_permittivity": 16.4, "electronic_permittivity": 3.84, "ionic_permittivity": 12.6, "refractive_index": 1.96, "principal_refractive_indices": [1.943, 1.943, 1.99], "birefringence": 0.047, "reflectance_below_the_gap": 0.105, "electronic_polarisability_Å3_per_formula_unit": 16.2, "static_permittivity_tensor": [[14.3, 0, 0], [0, 14.3, 0], [0, 0, 20.7]], "electronic_permittivity_tensor": [[3.78, 0, 0], [0, 3.78, 0], [0, 0, 3.96]], "born_charges_e": [{"site": "Ba1", "mean": 2.77, "tensor": [[2.8, 0, 0], [0, 2.8, 0], [0, 0, 2.72]]}, {"site": "Ba2", "mean": 2.9, "tensor": [[3.0, 0, 0], [0, 3.0, 0], [0, 0, 2.71]]}, {"site": "Ni", "mean": 2.15, "tensor": [[2.0, 0, 0], [0, 2.0, 0], [0, 0, 2.47]]}, {"site": "Te1", "mean": 5.24, "tensor": [[5.19, 0, 0], [0, 5.19, 0], [0, 0, 5.35]]}, {"site": "Te2", "mean": 4.58, "tensor": [[4.08, 0, 0], [0, 4.08, 0], [0, 0, 5.59]]}, {"site": "O1", "mean": -2.07, "tensor": [[-2.06, 0.19, 0.24], [0.19, -1.84, -0.14], [0.13, -0.08, -2.33]]}, {"site": "O2", "mean": -2.18, "tensor": [[-2.42, 0.39, -0.53], [0.39, -1.98, 0.31], [-0.55, 0.32, -2.13]]}], "infrared_active_frequencies_cm-1": [82, 91, 98, 122, 140, 179, 216, 245, 264, 322, 345, 365, 390, 442, 611, 644, 666, 734], "permittivity_that_each_adds": [0.0, 2.18, 1.06, 3.48, 1.09, 0.49, 0.57, 0.01, 1.15, 0.0, 0.85, 0.41, 0.47, 0.13, 0.29, 0.24, 0.15, 0.02], "other_optical_frequencies_cm-1": [-17, 58, 87, 100, 106, 115, 169, 176, 224, 234, 252, 258, 364, 377, 401, 465, 577, 606, 684, 741], "highest_polar_longitudinal_frequency_cm-1": 752}, "measured": ["Measured: highest zone-centre phonon 750.7 cm⁻¹ (powder, Raman at ambient conditions).", "Measured: highest zone-centre phonon 752 cm⁻¹ (polycrystal, 300 K, Raman)."], "structure": {"cell": {"a": 5.815, "c": 28.67}, "sites": [["Ba", "6c", 0, 0, 0.126], ["Ba", "6c", 0, 0, 0.2841], ["Ni", "6c", 0, 0, 0.4062], ["Te", "3a", 0, 0, 0], ["Te", "3b", 0, 0, 0.5], ["O", "18h", 0.1524, 0.8476, 0.4591], ["O", "18h", 0.1557, 0.8443, 0.0391]], "relaxed_in": "r²SCAN+U (U = 2.4 eV on Ni)", "starting_structure": "a measured one from the Crystallography Open Database"}, "ground_state": {"method": "r²SCAN+U", "program": "dft", "energy_above_hull_meV_per_atom": 0, "magnetic_order": "antiferromagnetic"}, "notes_on_the_results": {"notes": ["Perturbation theory here doesn't take r²SCAN with spin, so the electronic permittivity is HSE06's, on the same structure. The field's k-mesh was a little too coarse. So HSE06's response is corrected by half of the change that PBEsol+U shows from that mesh to a converged one, since HSE06's electronic permittivity changed by about that share in our tests. Uncorrected, the mean electronic permittivity is 3.80.", "Of the 12.6 that the ions add to the mean permittivity, 3.48 comes from the vibration at 122 cm⁻¹ (kinetic energy 52% Ba, 20% O and 19% Te), 2.18 from that at 91 cm⁻¹ (71% Ba, 12% Te and 11% O) and 1.15 from that at 264 cm⁻¹ (52% Ni, 30% O and 18% Te).", "The lowest optical vibration's kinetic energy is 80% O and 14% Ba, and the highest one's 99% O.", "The lowest frequency is too near zero to tell whether the crystal would distort, since for such a vibration a real one under 29 cm⁻¹ can't be told from an imaginary one.", "By site, the lowest vibration's kinetic energy is 78% O2 and 12% Ba2.", "The structure's symmetry forbids piezoelectricity.", "For comparison, the crystal was relaxed again and calculated wholly in PBEsol, with a U of 6.2 eV on Ni. Its volume there is 1.2% smaller, and its space group is C2/m. That gives a mean electronic permittivity of 4.39 and a static one of 16.8, with the lowest vibration at 57 cm⁻¹. That relaxation, and any run in PBEsol with phonons or Berry phases, count in this record's times, but not in its values."]}, "run_times": {"this_property": ["r²SCAN+U finite-difference Γ-point phonons with their ground state (40 atoms, 16 k-points, spin-polarised): 81 min on 16 vCPUs (AMD EPYC).", "r²SCAN+U single point with Berry-phase polarisation, 37 runs (40 atoms, 48 k-points, spin-polarised): 3.4 to 7.6 min each on 16 vCPUs (AMD EPYC), summing to 3.9 h.", "HSE06 single point (40 atoms, 6 k-points, spin-polarised): 37 s on 16 vCPUs (AMD EPYC).", "HSE06 DFPT permittivity and Born charges with their ground state (40 atoms, 6 k-points, spin-polarised): 37 min on 32 vCPUs (AMD EPYC).", "PBEsol+U single point (40 atoms, 16 k-points, spin-polarised): 28 s on 4 vCPUs (AMD EPYC).", "PBEsol+U single point, 2 runs (40 atoms, 80 k-points, spin-polarised): 24 to 29 s each on 16 vCPUs (AMD EPYC).", "PBEsol+U single point with band energies, 4 runs (40 atoms, 80 k-points, spin-polarised): from 33 s (bands at 16 k-points) to 70 s (bands at 53 k-points) on 16 vCPUs (AMD EPYC), summing to 3.2 min.", "PBEsol+U DFPT permittivity and Born charges with their ground state (40 atoms, 6 k-points, spin-polarised): 4.1 min on 16 vCPUs (AMD EPYC).", "PBEsol+U DFPT permittivity and Born charges with their ground state (40 atoms, 36 k-points, 128-point k-mesh for the field's response in a reduced basis, spin-polarised): 19 min on 32 vCPUs (AMD EPYC).", "PBEsol+U relaxation (40 atoms, 16 k-points, spin-polarised, 10 steps): 22 s on 16 vCPUs (AMD EPYC).", "PBEsol+U DFPT Γ-point phonons, permittivity and Born charges with their ground state (40 atoms, 36 k-points, spin-polarised): 3.2 h on 16 vCPUs (AMD EPYC).", "Together these used 167 vCPU-hours."]}}